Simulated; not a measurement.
{"formula": "RbSrHgBr5", "space_group": "C2/c", "property": "electric field gradients and quadrupole couplings", "method": {"name": "r²SCAN+rVV10", "program": "dft", "known_error": "These runs use's own PAW data, which differ from the ground state's."}, "notes": ["The gradients are for atoms at rest. Vzz is the tensor's principal value of largest size. A coupling is the size of eQVzz/h, for the isotope's tabulated quadrupole moment Q (Stone, IAEA, INDC(NDS)-0833, 2021). A site's number counts its element's sites in the structure's order.", "Spin–orbit coupling is left out, which can move the gradients at and beside Hg. In our tests it moved some heavy elements' by next to nothing, and Bi's in Bi₂Se₃ by over half.", "We haven't compared a gradient at Hg with measurement, so the known error doesn't cover it.", "The remaining notes are on the crystal's structure and ground state.", "The gap of a halide in r²SCAN+rVV10 is typically 25 to 35% too narrow, by our tests."], "values": {"sites": {"Rb": {"Vzz_1e21_V_per_m2": 3.6, "asymmetry": 0.18, "isotope": "87Rb", "quadrupole_coupling_size_MHz": 11.6, "highest_NQR_line_MHz": 5.84}, "Sr": {"Vzz_1e21_V_per_m2": -5.49, "asymmetry": 0.03, "isotope": "87Sr", "quadrupole_coupling_size_MHz": 40.5, "highest_NQR_line_MHz": 6.75}, "Hg": {"Vzz_1e21_V_per_m2": -10.1, "asymmetry": 0.36, "Vzz_axis": "at 40° to its shortest bond (to Br)", "isotope": "201Hg", "quadrupole_coupling_size_MHz": 94.3, "highest_NQR_line_MHz": 48.2}, "Br1": {"Vzz_1e21_V_per_m2": -4.16, "asymmetry": 0.73, "isotope": "79Br", "quadrupole_coupling_size_MHz": 31.0, "highest_NQR_line_MHz": 16.8}, "Br2": {"Vzz_1e21_V_per_m2": 28.9, "asymmetry": 0.15, "isotope": "79Br", "quadrupole_coupling_size_MHz": 216, "highest_NQR_line_MHz": 108}, "Br3": {"Vzz_1e21_V_per_m2": 26.5, "asymmetry": 0.13, "isotope": "79Br", "quadrupole_coupling_size_MHz": 198, "highest_NQR_line_MHz": 99.1}}}, "structure": {"cell": {"a": 9.613, "b": 12.911, "c": 10.535, "beta": 112.3}, "sites": [["Rb", "4e", 0, 0.3555, 0.25], ["Sr", "4a", 0, 0, 0], ["Hg", "4e", 0, 0.6824, 0.25], ["Br", "4e", 0, 0.0974, 0.25], ["Br", "8f", 0.1307, 0.2135, 0.6123], ["Br", "8f", 0.1764, 0.435, 0.9578]], "relaxed_in": "r²SCAN+rVV10", "starting_structure": "a calculated one from the Alexandria database"}, "ground_state": {"method": "r²SCAN+rVV10", "program": "dft", "energy_above_hull_meV_per_atom": 69, "magnetic_order": "none"}, "run_times": {"this_property": ["r²SCAN+rVV10 single point with electric field gradients (16 atoms, 84 k-points): 87 s on 4 vCPUs (Intel Xeon)."]}}